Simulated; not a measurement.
{"formula": "PbHg2ZnF8", "space_group": "P2/m", "property": "refractive index and optical absorption", "method": {"name": "r²SCAN by independent particles, moved to HSE06's gap, without excitons, local fields, phonons or spin–orbit coupling", "program": "dft", "known_error": "In our tests on 54 crystals with direct gaps over 1.2 eV, it missed the refractive index measured below the gap by 3% on average, while Abbe numbers were about a quarter too high, and absorption near the edge was often only half the measured."}, "notes": ["If p, d or f levels of Pb and Hg form a band edge, spin–orbit coupling mixes them, which can brighten a weak or forbidden transition, though not one that parity forbids, and can shrink the spread between polarisations.", "The onsets share the error of HSE06's gap. In our tests on 150 semiconductors to which it gave 1 to 4 eV, HSE06 missed the measured gap by 0.3 eV on average, and was up to about 1 eV too narrow in ionic ones.", "In our tests on five halides of Tl or Pb, HSE06's gap with the coupling was 0.4 to 1.0 eV narrower than the measured one.", "The remaining notes are on the crystal's structure and ground state.", "Without spin–orbit coupling, the gap in r²SCAN of a halide of Tl or Pb is typically about 10% too narrow."], "values": {"refractive_index_at_long_wavelengths": 1.75, "electronic_permittivity": 3.07, "refractive_index_at_589_nm": 1.79, "refractive_index_at_589_nm_by_polarisation": {"at 26° from a": 1.76, "along b": 1.8, "at 24° from c": 1.8}, "birefringence_at_long_wavelengths": 0.04, "birefringence_at_589_nm": 0.044, "abbe_number": 29, "onset_of_direct_absorption_at_1_per_μm_eV": 4.43, "onset_above_band_gap_eV": 0.83, "onset_of_direct_absorption_at_10_per_μm_eV": 4.58, "direct_absorption_at_589_nm_per_μm": 0, "efficiency_of_an_ideal_solar_cell_0.5_μm_thick_by_direct_absorption_percent": 0.0}, "structure": {"cell": {"a": 4.301, "b": 7.451, "c": 5.393, "beta": 92.08}, "sites": [["Pb", "1a", 0, 0, 0], ["Hg", "2l", 0.5, 0.2654, 0.5], ["Zn", "1b", 0, 0.5, 0], ["F", "2m", 0.4835, 0, 0.2568], ["F", "2n", 0.387, 0.5, 0.2272], ["F", "4o", 0.0909, 0.2844, 0.7645]], "relaxed_in": "r²SCAN", "starting_structure": "a calculated one from the Alexandria database"}, "ground_state": {"method": "r²SCAN", "program": "dft", "energy_above_hull_meV_per_atom": 53, "magnetic_order": "none"}, "notes_on_the_results": {"notes": ["Every transition is moved up by 1.17 eV, which makes the least direct gap 4.37 eV, as in HSE06. The band gap in HSE06 is 3.61 eV, and without phonons nothing is absorbed between the two.", "The transition across r²SCAN's least direct gap, at Γ, is forbidden or nearly so: its Kane energy 2|p|²/m is under 0.01 eV. No transition at that point up to 3.0 eV higher has a mean Kane energy of 1 eV.", "Some polarisation reaches 1 per μm at 4.42 eV, and at 4.52 eV all of them do, a spread of 0.10 eV. The first polarisation lies at 38° from c and the last along b, 90° apart.", "Up to 11 eV, the mean ε₂, smoothed by 0.1 eV, has peaks of 2.4 at 4.7 eV, 1.8 at 6.2 eV, 2.9 at 8.1 eV and 2.2 at 9.9 eV."]}, "run_times": {"this_property": ["HSE06 single point with band energies (12 atoms, 72 k-points, bands at 4 k-points): 16 s on 16 vCPUs (Intel Xeon).", "r²SCAN single point with independent-particle optics (12 atoms, 96 k-points, 48-point k-mesh for the optics, 99 bands, k·p interpolation between the k-points): 66 s on 4 vCPUs (Intel Xeon).", "r²SCAN single point with independent-particle optics (12 atoms, 96 k-points, 1 k-point for the optics, 20 empty bands): 23 s on 4 vCPUs (Intel Xeon).", "Together these used 10 vCPU-minutes."]}}